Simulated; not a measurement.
{"formula": "SrCuScSe3", "space_group": "P2_1/m", "property": "point defect", "of": {"defect": "Ni on Sc's site"}, "method": {"name": "r²SCAN supercell at one k-point, searched from several starting structures in PBEsol, corrected for its size, and set against HSE06's band edges", "program": "VASP 6.6.1, with our DFT code for the band edges and the permittivity, and pydefect 0.10.1 for the correction", "known_error": "Twenty-nine levels of Ti to Cu, nearly all in tetrahedral semiconductors, were 0.2 eV from measured ones on average, but both in gaps of over 3.5 eV were 0.8 too high; formation energies were 0.5 eV off for Schottky and Frenkel pairs, nearly all in halides, and a like calculation of neutral oxygen vacancies was 0.8 eV off."}, "notes": ["Charges from +3 to −3 were calculated, in a supercell of 48 atoms whose images lie 10.4 Å apart. There, at one mean-value k-point, away from Γ, VASP relaxed 36 defect structures with PBEsol, and then, with r²SCAN, the best at each charge that the defect held. A relaxation stops, often at its first step in the second functional, once it is predicted to gain under 4 meV more in the first or 8 meV in the second, and that gain is counted. One that runs out of steps may have up to 50 meV left. The size correction (after Kumagai and Oba) uses a static permittivity of 12.4 to 18.1 by axis.", "Where Ni has a partly filled d or f shell, its levels are less sure, since r²SCAN misplaces such a shell.", "Only the nearest neighbours are listed, so longer bonds may be left out.", "The remaining notes are on the crystal's structure and ground state.", "r²SCAN puts Cu's and Ag's filled d levels too high, so such a compound's gap is typically 0.6 to 1.1 eV too narrow, and can close."], "caution": "Some of these results are doubtful; see the notes after them.", "structure": {"cell": {"a": 8.25, "b": 3.975, "c": 8.936, "beta": 105.5}, "sites": [["Sr", "2e", 0.1986, 0.25, 0.2465], ["Cu", "2e", 0.0796, 0.25, 0.5853], ["Sc", "2e", 0.676, 0.25, 0.1618], ["Se", "2e", 0.1067, 0.25, 0.8649], ["Se", "2e", 0.5533, 0.25, 0.8432], ["Se", "2e", 0.7656, 0.25, 0.4726]], "relaxed_in": "r²SCAN", "starting_structure": "a calculated one from the Open Quantum Materials Database"}, "values": {"host_band_gap_eV": 1.3, "stable_charges": [0, -1], "further_charges_may_be_stable": true, "transition_levels": [{"charges": "0/-1", "above_valence_band_eV": null, "below_conduction_band_eV": null}], "formation_energy_with_fermi_level_at_valence_band_top_eV": {"0": null, "-1": 1.23, "-2": 2.89, "-3": 4.51}, "formation_energy_with_fermi_level_in_mid_gap_eV": 0.58, "growth_for_these_energies": {"favours_the_defect": "most", "chemical_potentials_from_elements_at_0_K_eV": {"Ni": -0.21, "Sc": -4.4}, "in_equilibrium_with": ["elemental Cu", "solid SrSe from the Materials Project", "solid CuNi₂Se₄ from Alexandria"]}, "unpaired_electrons": {"-1": 2}}, "ground_state": {"method": "r²SCAN", "program": "our DFT code", "energy_above_hull_meV_per_atom": 6, "magnetic_order": "none"}, "notes_on_the_results": {"notes": ["Aligned by the mean electrostatic potential, HSE06's valence-band top lies 0.47 eV below r²SCAN's, and its conduction-band bottom 0.18 eV above r²SCAN's, whose gap is 0.65 eV with the supercell's settings. Unless it is said below, a deep level stays put while those edges move, so its depth changes by that edge's shift.", "The level (0/−1) isn't given: a further hole may well be held like the one before it, but this method can't show how deeply. It isn't known whether the defect can turn positive.", "At a charge of −1, with two unpaired electrons and 80% of the atoms' spin on one Ni, it has 6 Se at 2.57 to 2.76 Å, where Sc had 6 Se at 2.68 to 2.75 Å.", "At a charge of −3 it or the atoms near it can rearrange, but the best such structure that was found misses being stable by 0.68 eV where it comes nearest: it has 3 Se at 2.27 to 2.32 Å and 1 Sc at 2.60 Å, where Sc had 6 Se at 2.68 to 2.75 Å (of which 3 Se are now 3.92 to 3.99 Å away), and lies 1.6 Å off the site.", "These further numbers aren't settled. By r²SCAN's own states, at +2, +1, 0, −1, −2 and −3, (0/−1) lies 0.13 eV inside the valence band. A carrier in a wide orbital is counted from its band edge there, and moves with it from r²SCAN to HSE06. The energy of so spread a hole depends on the cell. At its one k-point, the perfect crystal's highest filled level lies 0.31 eV below the valence-band top.", "These numbers aren't settled, and are only for information. With the Fermi level at the valence-band top, the formation energy came out at 1.19 eV or less at a charge of 0. A bound isn't a run's energy, but that of the next charge with a weakly bound carrier added.", "With the Fermi level at the valence-band top, the formation energy is 1.45 eV at a charge of +1. By these runs that charge is never stable, and in a larger cell the defect may not keep it.", "With the Fermi level less than 0.07 eV below the conduction-band bottom its energy is below zero, so it would form until it had pushed the Fermi level back.", "The remaining notes are on the crystal's structure and ground state.", "The crystal lies 6 meV per atom above another structure of this formula, one from OQMD in space group Cmcm."]}, "run_times": {"this_property": ["Our DFT code, r²SCAN single point (12 atoms, 36 k-points): 12 s on 4 vCPUs (AMD EPYC).", "Our DFT code, HSE06 single point with band energies (12 atoms, 48 k-points, bands at 1 k-point): 1.7 min on 16 vCPUs (AMD EPYC).", "Our DFT code, r²SCAN single point with band energies (12 atoms, 72 k-points, bands at 4 k-points): 20 s on 4 vCPUs (AMD EPYC).", "Our DFT code, r²SCAN DFPT Γ-point phonons, permittivity and Born charges with their ground state (12 atoms, 144 k-points, further k-points of its own for the field's response): 2.5 min on 16 vCPUs (AMD EPYC).", "pydefect, finite-size charge corrections, 38 runs: 2 to 3 s each on 4 vCPUs, summing to 1.7 min.", "Its runs, timed or not, include those on the perfect crystal, and any on an element, but not those behind its hull of competing phases."]}}